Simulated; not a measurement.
{"formula": "HgCd3Se4", "space_group": "P-43m", "property": "point defect", "of": {"defect": "Li on Cd's site"}, "method": {"name": "r²SCAN+rVV10 supercell at one k-point, searched from several starting structures in PBEsol, corrected for its size, and set against HSE06's band edges", "program": "VASP 6.6.1, with our DFT code for the band edges and the permittivity, and pydefect 0.10.1 for the correction", "known_error": "Twenty-four acceptors' levels were 0.26 eV from measured ones on average, and mostly too deep; formation energies were 0.5 eV off for Schottky and Frenkel pairs, nearly all in halides, and a like calculation of neutral oxygen vacancies was 0.8 eV off."}, "notes": ["Charges from +1 to −1 were calculated, in a supercell of 48 atoms whose images lie 10.6 Å apart. There, at one mean-value k-point, away from Γ, VASP relaxed ten defect structures with PBEsol, and then, with r²SCAN+rVV10, the best at each charge that the defect held. A relaxation stops, often at its first step in the second functional, once it is predicted to gain under 4 meV more in the first or 8 meV in the second, and that gain is counted. One that runs out of steps may have up to 50 meV left. The size correction (after Kumagai and Oba) uses a static permittivity of 13.1.", "The remaining notes are on the crystal's structure and ground state.", "Without spin–orbit coupling, a narrow gap in r²SCAN+rVV10 of a compound of Sb, Te, Hg or Tl can be too wide as well as too narrow.", "With spin–orbit coupling a gap in r²SCAN+rVV10 is usually too narrow, so it needn't be nearer the real one than the gap without."], "caution": "Some of these results are doubtful; see the notes after them.", "values": {"host_band_gap_eV": 1.07, "stable_charges": [1, -1], "further_charges_may_be_stable": true, "transition_levels": [{"charges": "+1/-1", "above_valence_band_eV": 0.06, "below_conduction_band_eV": 1.01}], "formation_energy_with_fermi_level_at_valence_band_top_eV": {"+1": 0.87, "-1": 0.98}, "formation_energy_with_fermi_level_in_mid_gap_eV": 0.45, "growth_for_these_energies": {"favours_the_defect": "most", "chemical_potentials_from_elements_at_0_K_eV": {"Li": -2.13, "Cd": -1.45}, "in_equilibrium_with": ["the phases into which the crystal would decompose, in its place", "elemental Se", "solid CdSe from the Materials Project", "solid Li₂Se from the Materials Project"]}}, "structure": {"cell": {"a": 6.112}, "sites": [["Hg", "1a", 0, 0, 0], ["Cd", "3c", 0, 0.5, 0.5], ["Se", "4e", 0.2516, 0.2516, 0.2516]], "relaxed_in": "r²SCAN+rVV10", "starting_structure": "a calculated one from the Alexandria database"}, "ground_state": {"method": "r²SCAN+rVV10", "program": "our DFT code", "energy_above_hull_meV_per_atom": 9, "magnetic_order": "none"}, "notes_on_the_results": {"notes": ["Aligned by the mean electrostatic potential, HSE06's valence-band top lies 0.26 eV below r²SCAN+rVV10's, and its conduction-band bottom 0.26 eV above r²SCAN+rVV10's, whose gap is 0.55 eV with the supercell's settings. These values leave out spin–orbit coupling, which narrows the ground state's gap by 0.11 eV. Unless it is said below, a deep level stays put while those edges move, so its depth changes by that edge's shift.", "The level (+1/−1) takes more than one electron at once, but there the charge 0 lies 0.01 eV higher by a hydrogen-like estimate, so near that a negative U isn't shown.", "At a charge of −1, it has 4 Se at 2.53 Å, where Cd had 4 Se at 2.64 Å. At a charge of +1, it has 4 Se at 2.41 to 2.56 Å, where Cd had 4 Se at 2.64 Å, and lies 0.5 Å off the site, and 2 Se atoms have moved 1.0 Å off their sites, and two Se have formed a bond of 2.42 Å.", "These energies put the crystal 9 meV per atom above its competing phases of other formulas, which is within the functional's error, so it is taken as level with them, which narrows the chemical potentials' range or fixes them.", "With the Fermi level less than 0.08 eV below the conduction-band bottom its energy is below zero, so it would form until it had pushed the Fermi level back.", "The level (+1/−1) lies inside r²SCAN's own valence band, and would leave the gap if it moved with that edge to HSE06's. The level (+1/−1) lies so near the valence-band top that the charge +1 may not be stable. This Li has no valence electron left to give once the defect's charge is −1, so at +1 the further holes are on the host's atoms. Only the nearest neighbours are listed, so longer bonds may be left out."]}, "run_times": {"this_property": ["Our DFT code, r²SCAN single point, 2 runs (8 atoms): 7 s (54 k-points) and 10 s (256 k-points) on 4 vCPUs (AMD EPYC).", "Our DFT code, r²SCAN single point with band energies, 2 runs (8 atoms, 5×5×5 k-mesh): 6 s (bands at 2 k-points) and 14 s (bands at 36 k-points) on 4 vCPUs (AMD EPYC).", "Our DFT code, HSE06 single point (8 atoms, 5×5×5 k-mesh): 26 s on 16 vCPUs (AMD EPYC).", "Our DFT code, r²SCAN single point with band energies (8 atoms, 5×5×5 k-mesh, bands at 4 k-points): 6 s on 4 vCPUs (Intel Xeon 6975P-C).", "Our DFT code, r²SCAN DFPT Γ-point phonons, permittivity and Born charges with their ground state (8 atoms, 256 k-points, further k-points of its own for the field's response): 2.3 min on 4 vCPUs (AMD EPYC 9R45).", "pydefect, finite-size charge corrections, 13 runs: 2 to 5 s each on 4 vCPUs (Intel Xeon), summing to 40 s.", "Its runs, timed or not, include those on the perfect crystal, and any on an element, but not those behind its hull of competing phases."]}}